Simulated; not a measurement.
{"formula": "Sr2Ru5Ga9", "space_group": "I4/mmm", "property": "orbital make-up of the electronic states", "method": {"name": "r²SCAN, with Löwdin's projections of the states", "program": "our DFT code", "known_error": "In our tests on 61 crystals, our DFT code and VASP agreed within 0.05 eV on a centre and 1 point on a share nine times in ten, but another choice of orbitals often changes a share by 10 to 60% of itself, and typically moves a centre by 0.1 eV, or by 0.3 for an early metal's d and 0.7 for a metal's p."}, "notes": ["Our DFT code projects the states on free atoms' orbitals, made orthogonal by Löwdin's method, and our own script averages over energy, so counts and shares are approximate.", "A shell's centre is the mean energy of the middle 80% of its filled states, over all its element's atoms, and its marks are the means around their 10% and 90% points. Its count includes its share of the bonds, so a formally empty shell has one too.", "Energies are from the Fermi level, and states are counted down to −12 eV, or −17 for Ga 4s and Ga 4p. A shell may have gaps between its marks, so its centre is a mean and needn't be a level. Weight in a distant band can pull a mark far out, and the centre too.", "Densities of states are of both spins, and are converged to about 5%, except beside narrow peaks and in dips. Those at the Fermi level are averaged over about 0.1 eV, so beside a steep edge they take in its tail.", "The rest of the states lies in shells that aren't named, such as most elements' outer s, or in no orbital, as between the atoms. Most metals' empty p shells aren't projected on, so their neighbours' counts and shares take in part of that weight.", "The empty d shell of Sr is projected on for the shares, and not for the counts.", "The d shell of Sr is wide enough to take in part of the neighbours' states, so its weight at the Fermi level can be too high."], "structure": {"cell": {"a": 6.226, "c": 13.618}, "sites": [["Sr", "4c", 0, 0.5, 0], ["Ru", "2a", 0, 0, 0], ["Ru", "4d", 0, 0.5, 0.25], ["Ru", "4e", 0, 0, 0.3221], ["Ga", "2b", 0, 0, 0.5], ["Ga", "16m", 0.2073, 0.2073, 0.1532]], "relaxed_in": "r²SCAN", "starting_structure": "a calculated one, made by putting other elements into a structure from the Materials Project or the Crystallography Open Database and relaxing it with the learned potential PET-OMat"}, "values": {"filled_shells": {"Ru 4d": {"electrons_per_atom": 7.5, "centre_eV": -2.11, "lower_mark_eV": -4.5, "upper_mark_eV": -0.8}, "Ga 4s": {"electrons_per_atom": 1.1, "centre_eV": -6.79, "lower_mark_eV": -9.5, "upper_mark_eV": -2.8}, "Ga 4p": {"electrons_per_atom": 2.1, "centre_eV": -3.42, "lower_mark_eV": -7.7, "upper_mark_eV": -0.9}}, "states_at_the_fermi_level_per_eV_per_atom": 0.39, "mean_states_per_eV_per_atom_in_ranges_from_the_fermi_level": {"−1.5 to 0 eV": 0.76, "−0.3 to 0 eV": 0.31, "0 to 0.3 eV": 0.34, "0 to 1.5 eV": 0.38}, "shares_at_the_fermi_level_percent": {"Ru 4d": 47, "Ga 4p": 34, "Sr 4d": 11, "Ga 4s": 3, "the rest": 5}, "states_at_the_fermi_level_per_eV_per_atom_of_its_element": {"Sr 4d": 0.36, "Ru 4d": 0.59, "Ga 4s": 0.023, "Ga 4p": 0.23}}, "ground_state": {"method": "r²SCAN", "program": "our DFT code", "energy_above_hull_meV_per_atom": 50, "magnetic_order": "none"}, "notes_on_the_results": {"notes": ["Within 1.5 eV of the Fermi level the density of states, per eV and atom and averaged over about 0.1 eV, is highest (1.35) at −1.30 eV. It stays above half of that from −1.83 to −0.88 eV, which reaches beyond those 1.5 eV. Within 1.5 eV of the Fermi level it is lowest (0.22) at +0.65 eV."]}, "run_times": {"this_property": ["Our DFT code, r²SCAN single point with density of states, 2 runs (16 atoms, 7×7×7 k-mesh, 12×12×12 k-mesh for the density of states): 31 to 33 s each on 16 vCPUs (AMD EPYC).", "Of these, the runs added for the analysis of the shells (methods run: r²SCAN) used 8.3 vCPU-minutes.", "Of these, the runs added for the analysis of the Fermi level (methods run: r²SCAN) used 8.8 vCPU-minutes.", "A calculation may also rest on runs that weren't added for it."]}}